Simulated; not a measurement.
{"film": "amorphous Ga–Zn oxide (Ga:Zn = 5:1)", "defect": "an oxygen vacancy", "method": "Plane-wave PAW DFT in VASP 6.6.1, with the potentials In_d, Ga_d_GW, Zn, O and H, at 450 eV, in a periodic amorphous cell of about 72 metal atoms, made self-consistent at the one k-point (¼, ¼, ¼). Each run begins with a rough one in PBEsol, which in a charged cell gives a BRMIX warning, as it starts from neutral atoms. Every run is a single point at a structure that r²SCAN relaxed in our DFT code, in a cell that a learned potential had quenched. A defect's structure is a minimum from a search about one site. It needn't be the lowest there, nor its charge the stable one. The cell has one defect for about 100 O, and a uniform background cancels any charge. Its O are matched to the perfect film's by the least movement, which also names any vacant site, and a distance from the defect is from the nearest of that site and its H. r²SCAN and LAK are meta-GGAs, and HSE06 is a screened hybrid. A quadrupole coupling, as NMR sees it, is C_Q = eQV_zz/h, where V_zz is the largest principal value in size of the electric field gradient at the nucleus, with the atoms at rest and no spin. η is that tensor's asymmetry, from 0 to 1, and near 1 the sign of C_Q means little. Q is 2.85783 for ²H, −25.58 for ¹⁷O, 772 for ¹¹⁵In, 107 for ⁷¹Ga and 122 for ⁶⁷Zn, in mb (Pyykkö, Mol. Phys. 116, 1328, 2018), the last good to 8%. The cores are frozen, so their polarisation is left out. The atoms described are any H, any hydroxyl's O, the nearest metal to any H on metal and, where electrons are trapped, the nearby metal or pair of metals whose spheres gain most s electrons in r²SCAN. Beside an H, those must also match the metals that hold the electrons in our DFT code. If that leaves no O or no metal, the most changed one is added, which is that within 4 Å whose 1s level the defect moves most, up or down. In, Ga and Zn count as bonded to O within 2.65, 2.35 and 2.5 Å, and to H within 2.45, 2.2 and 2.25, and H to O within 1.3.", "film's_making": "The film is modelled by 8 cubic, periodic and stoichiometric cells of 174 atoms, with no surface and no hydrogen of their own. A learned potential cooled each from a melt, at 10 K/ps from 1,900 to 700 K, at no pressure. r²SCAN relaxed the cells to zero pressure, though a cube keeps a shear stress of about 1 GPa, and aged them: it put a vacancy (neutral, and +2) or a proton at each O, or a hydride beside each metal atom, relaxed, undid that and relaxed again, and kept any form that was over 0.04 eV lower with no O–O or metal–metal bond. A wider search can still find lower ones. A sputtered or ALD film isn't made so, and its structure may differ.", "known_errors": "Against PySCF's r²SCAN with all electrons in 11 small molecules, the gradients at In, Ga and Zn were on average 10 to 12% too small with the usual potentials, and 2 to 4% with semicore ones, which free the next s and p shells. With either they were about 4% too small at O, and 3% too large at H. In four cells of amorphous InGaZnO₄, semicore potentials raised In's by 10%, Ga's by 9% and Zn's by 4%. No value here is corrected for that. In five defects' cells with the usual potentials, a cutoff of 600 eV or four k-points moved an element's in r²SCAN by under 1% on average. No larger cell was tried, and no second code has repeated a film.", "lab_check": "Against seven measured couplings of Zn, Ga and O in crystalline oxides and hydroxides, r²SCAN's median miss was 20%, which misses our bar of 15%, LAK's 20% and HSE06's 18%. r²SCAN's were 20 to 26% too small at three Ga, 43% at the one Zn, and up to 17% too large at three O. With semicore potentials, which we tried afterwards, its median miss was 18%. We found none at In or H, or in a film.", "series": "Quadrupole couplings: oxygen vacancies in amorphous Ga–Zn oxide (Ga:Zn = 5:1)", "cell": {"name": "cell 6, site 113", "atoms_with_no_defect": "Ga60 Zn12 O102", "side_Å": 12.78, "film's_density_g/cm³": 5.2}, "charge": "+2", "metals_about_the_vacant_site_in_the_perfect_film": "Ga3", "atoms_within_4_Å_of_the_defect_or_described_below,_by_their_numbers_in_this_cell,_xyz_in_Å": "the vacant site: 0.00 0.00 0.00; O 109: 0.24 2.04 -0.68; Ga 6: -1.56 1.52 -0.35; O 93: -2.15 -0.32 -0.43; Ga 3: -1.19 -1.94 -0.51; Ga 53: 1.88 1.21 -0.82; O 97: 0.30 -2.42 0.59; O 135: 1.85 -0.09 -2.17; O 103: 2.73 0.68 0.77; O 78: -1.39 -0.86 2.44; Ga 40: 0.20 -1.75 2.35; O 85: -0.31 -2.28 -2.11; O 147: 0.34 1.80 2.63; O 172: -2.33 1.90 1.25; Ga 45: 1.90 0.99 2.46; Zn 70: -1.46 1.12 2.85; O 146: 1.57 -0.75 3.09; Ga 42: 1.37 -1.83 -2.78; O 125: 2.51 -2.34 -1.23; O 136: -1.94 2.45 -1.92; Ga 29: 1.64 -3.56 -0.19; Ga 41: -0.14 3.20 -2.30", "nuclei": [{"nucleus": "¹⁷O of atom 93", "is": "the most changed O within 4 Å", "neighbours_(and_how_many_O_each_metal_has)": "Ga at 1.89 Å (4 O), Ga at 1.93 Å (4 O), Ga at 1.94 Å (4 O)", "from_the_defect_Å": 2.22, "in_the_perfect_film": "Ga at 1.82 Å (4 O), Ga at 1.92 Å (5 O), Ga at 1.98 Å (5 O)", "moved_from_there_Å": 0.3, "in_the_perfect_film_in_r²SCAN": {"C_Q_MHz": 5.21, "η": 0.6}, "C_Q_MHz": {"r²SCAN": 7.2, "LAK": 6.81, "HSE06": 7.37}, "η": {"r²SCAN": 0.19, "LAK": 0.2, "HSE06": 0.19}}, {"nucleus": "⁷¹Ga of atom 6", "is": "the most changed metal within 4 Å", "neighbours": "O at 1.82, 1.86, 1.90 and 1.94 Å; nearest metal Ga at 2.94 Å", "from_the_defect_Å": 2.2, "in_the_perfect_film": "O at 1.85, 1.94, 1.95, 1.98 and 2.07 Å; nearest metal Ga at 2.93 Å", "moved_from_there_Å": 0.26, "in_the_perfect_film_in_r²SCAN": {"C_Q_MHz": 7.6, "η": 0.9}, "C_Q_MHz": {"r²SCAN": -23.5, "LAK": -23.4, "HSE06": -24.6}, "η": {"r²SCAN": 0.25, "LAK": 0.25, "HSE06": 0.24}}], "other_atoms_within_4_Å": {"columns": "the atom (and its neighbours), its distance from the defect in Å, C_Q in MHz in the perfect film in r²SCAN, the same here in r²SCAN, LAK and HSE06, and η here in r²SCAN", "rows": ["O 109 (Ga3) 2.16 3.92 6.19 5.86 6.35 0.38", "Ga 3 (4 O, was 5 O) 2.33 14.7 12.3 12.4 12.8 0.41", "Ga 53 (4 O, was 5 O) 2.38 -11.4 15.0 15.0 15.6 0.37", "O 97 (Ga3) 2.51 6.17 6.37 5.91 6.60 0.44", "O 135 (Ga3) 2.85 5.84 6.46 6.18 6.58 0.43", "O 103 (Ga3) 2.91 6.81 6.37 5.91 6.60 0.55", "O 78 (Ga2Zn) 2.94 5.45 5.23 4.86 5.40 0.82", "Ga 40 (4 O) 2.94 16.5 14.5 14.5 15.1 0.60", "O 85 (Ga3) 3.12 5.00 5.35 4.97 5.57 0.47", "O 147 (GaZn2, was GaZn3) 3.21 -3.73 -4.06 -3.79 -4.24 0.88", "O 172 (Ga2Zn) 3.25 5.66 5.35 5.07 5.51 0.88", "Ga 45 (4 O) 3.26 -21.5 -20.9 -20.9 -22.0 0.78", "Zn 70 (4 O) 3.40 -9.8 -10.8 -10.9 -11.1 0.52", "O 146 (Ga3) 3.55 6.38 6.38 5.92 6.59 0.27", "Ga 42 (5 O) 3.60 8.7 10.6 10.5 10.9 0.43", "O 125 (Ga3) 3.65 5.80 5.98 5.69 6.09 0.45", "O 136 (Ga3) 3.66 5.57 6.00 5.64 6.18 0.20", "Ga 29 (4 O) 3.92 27.2 26.9 26.8 27.7 0.07", "Ga 41 (5 O, was 4 O) 3.95 -17.5 -15.1 -15.2 -15.6 0.82"]}, "run_times": ["r²SCAN ground state, with core levels and field gradients, in VASP, 2 runs (173 to 174 atoms): 408 to 633 s each on 16 vCPUs (AMD EPYC).", "LAK ground state, with core levels and field gradients, in VASP (173 atoms): 781 s on 16 vCPUs (AMD EPYC).", "HSE06 ground state, with core levels and field gradients, in VASP (173 atoms): 3,631 s on 16 vCPUs (AMD EPYC)."]}